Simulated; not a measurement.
{"formula": "MgSiP2", "space_group": "Pna2_1", "property": "point defect", "of": {"defect": "As on Si's site"}, "method": {"name": "DD-RSH-CAM supercell at one k-point, with the atoms held where r²SCAN left them after a search in PBEsol, and corrected for its size", "program": "VASP 6.6.1, with our DFT code for the band gap and the permittivities, and pydefect 0.10.1 for the correction", "known_error": "Seventeen donors' levels were 0.19 eV from measured ones on average, but the six deeper than 0.1 eV were 0.4 off and the worst 1.7."}, "notes": ["Charges from +1 to −1 were calculated, in a supercell of 64 atoms whose images lie 12.2 Å apart. There, at one mean-value k-point, away from Γ, VASP relaxed ten defect structures with PBEsol, and then, with r²SCAN, the best at each charge that the defect held. A relaxation stops, often at its first step in the second functional, once it is predicted to gain under 4 meV more in the first or 8 meV in the second, and that gain is counted. One that runs out of steps may have up to 50 meV left. The size correction (after Kumagai and Oba) uses a static permittivity of 9.7 to 10.4 by axis.", "Only the nearest neighbours are listed, so longer bonds may be left out.", "The remaining notes are on the crystal's structure and ground state.", "The gap in r²SCAN is typically 20 to 30% too narrow, by our tests."], "caution": "Some of these results are doubtful; see the notes after them.", "structure": {"cell": {"a": 6.574, "b": 8.04, "c": 6.349}, "sites": [["Mg", "4a", 0.0881, 0.1205, 0], ["Si", "4a", 0.0694, 0.626, 0.0038], ["P", "4a", 0.0524, 0.6072, 0.3593], ["P", "4a", 0.1029, 0.1458, 0.3997]], "relaxed_in": "r²SCAN", "starting_structure": "a calculated one from the Alexandria database"}, "values": {"host_band_gap_eV": 2.72, "stable_charges": [1, 0, -1], "transition_levels": [{"charges": "+1/0", "above_valence_band_eV": 1.69, "below_conduction_band_eV": 1.04}, {"charges": "0/-1", "above_valence_band_eV": 2.07, "below_conduction_band_eV": 0.65}]}, "ground_state": {"method": "r²SCAN", "program": "our DFT code", "energy_above_hull_meV_per_atom": 0, "magnetic_order": "none"}, "notes_on_the_results": {"notes": ["VASP then ran DD-RSH-CAM on three of the defect's structures and on the perfect cell, with the atoms held. Those are the states that were stable in r²SCAN or might become so, and the hybrid hasn't tested any other charge. The valence-band top is the perfect cell's highest level, moved by r²SCAN's step from its k-point to the true top, and the gap of 2.7 eV is DD-RSH-CAM's by our DFT code. DD-RSH-CAM's share of exact exchange falls from 100% at short range to 13% at long range, which is the inverse of the crystal's electronic permittivity, and is half way between at 0.4 Å.", "As the Fermi level rises through the gap, the defect's charge goes from +1 to 0, then −1. (+1/0) lies 1.69 eV above the valence-band top and 1.04 eV below the conduction-band bottom. (0/−1) lies 2.07 eV above the valence-band top and 0.65 eV below the conduction-band bottom.", "Counting from the valence-band top, the study from r²SCAN's energies, in HSE06's gap of 2.5 eV, has (+1/0) at 1.49 eV; (0/−1) at 1.91 eV. That puts (+1/0) 1.05 eV and (0/−1) 0.64 eV below HSE06's conduction-band bottom.", "At a charge of +1, it has 4 P at 2.30 to 2.34 Å, where Si had 4 P at 2.24 to 2.27 Å. At a charge of 0, with one unpaired electron and 81% of the atoms' spin on one As and four P, it has 4 P at 2.36 to 2.40 Å, where Si had 4 P at 2.24 to 2.27 Å. At a charge of −1, it has 4 P at 2.42 to 2.48 Å, where Si had 4 P at 2.24 to 2.27 Å.", "Another form of this crystal is 2 meV per atom lower, so this one may be unstable to a distortion that this supercell can't hold."]}, "run_times": {"this_property": ["Our DFT code, r²SCAN DFPT permittivity and Born charges with their ground state (16 atoms, 48 k-points, 180-point k-mesh for the density and further k-points of its own for the field's response): 44 s on 16 vCPUs (AMD EPYC).", "Our DFT code, RPA@r²SCAN dielectric matrix at one q-point with its ground state (16 atoms, 2 k-points, 1,400 empty bands, 150 eV screening cutoff): 30 s on 16 vCPUs (AMD EPYC).", "Our DFT code, DD-RSH-CAM single point (16 atoms, 36 k-points): 94 s on 16 vCPUs (AMD EPYC).", "Our DFT code, DD-RSH-CAM's screened stand-in single point with band energies (16 atoms, 36 k-points, bands at 6 k-points): 2.0 min on 16 vCPUs (AMD EPYC).", "Our DFT code, r²SCAN single point (16 atoms, 36 k-points): 12 s on 4 vCPUs (AMD EPYC).", "Our DFT code, HSE06 single point with band energies (16 atoms, 36 k-points, bands at 6 k-points): 2.0 min on 16 vCPUs (AMD EPYC).", "Our DFT code, r²SCAN single point with band energies (16 atoms, 64 k-points, bands at 4 k-points): 15 s on 4 vCPUs (AMD EPYC).", "Our DFT code, r²SCAN DFPT Γ-point phonons, permittivity and Born charges with their ground state (16 atoms, 48 k-points, 180-point k-mesh for the density and further k-points of its own for the field's response): 90 s on 16 vCPUs (AMD EPYC).", "pydefect, finite-size charge corrections, 12 runs: 2 to 3 s each on 4 vCPUs, summing to 25 s.", "Its runs, timed or not, include those on the perfect crystal, and the semilocal search for the defect's structures."]}}